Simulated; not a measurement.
{"material": "amorphous Si₇₁Mg₂₉ oxynitride with 66% N", "nominal_atomic_percent": {"Mg": 12.69, "N": 37.12, "O": 19.13, "Si": 31.06}, "how_its_cells_were_made": "The learned potential PET-MAD-S 1.6 cooled 6 melts of about 100 atoms (starting temperature 3800 to 4000 K) at 84 to 87 K/ps, with its pressure corrected to DFT's, to 45% of their starting temperature, and then to 300 K in a few ps. VASP, in r²SCAN+rVV10 without spin, then relaxed each glass's atoms and volume at 0 K. Springs kept the hot anions from pairing. So fast a quench leaves more disorder than a real glass has, and the composition may really crystallise or unmix.", "cell": "Number 6 of 6. One cell's values scatter about the glass's.", "atoms_in_the_cell": {"Mg": 13, "N": 36, "O": 19, "Si": 30}, "structure": {"method": "A learned potential's quench, last relaxed in r²SCAN+rVV10 by our DFT code.", "cubic_cell_side_angstrom": 10.39, "positions_angstrom": {"Mg": [[8.8, 3.07, 2.94], [3.49, 0.78, 3.75], [3.2, 6.41, 8.82], [0.34, 9.08, 8.96], [1.02, 2.33, 1.42], [2.27, 2.87, 6.18], [0.93, 8.85, 3.85], [5.89, 1.16, 0.18], [6.91, 5.39, 4.6], [4.16, 8.17, 5.43], [8.89, 6.55, 1.66], [9.13, 3.6, 5.59], [7.96, 9.6, 0.81]], "N": [[9.71, 7.33, 3.61], [3.1, 6.64, 6.7], [9.28, 5.09, 8.59], [0.26, 3.04, 6.81], [0.99, 7.19, 8.35], [6.47, 9.49, 7.57], [3.83, 4.51, 9.4], [5.56, 5.78, 0.3], [1.25, 0.36, 2.63], [2.01, 0.92, 5.21], [9.71, 1.81, 4.35], [7.29, 8.56, 3.34], [7.15, 0.74, 4.46], [4.27, 0.31, 9.31], [1.44, 5.78, 2.99], [6.99, 6.8, 8.39], [3.68, 9.59, 6.85], [4.88, 9.65, 3.91], [4.68, 8.18, 9.38], [6.53, 3.99, 8.68], [1.24, 4.47, 9.04], [9.89, 2.17, 9.02], [9.91, 10.2, 0.38], [7.24, 7.76, 0.71], [5.59, 3.03, 0.79], [4.88, 2.24, 3.58], [3.86, 4.59, 2.35], [0.09, 6.28, 0.51], [4.91, 7.25, 2.36], [1.21, 0.34, 7.83], [8.78, 0.87, 6.84], [2.05, 9.76, 10.16], [2.29, 2.15, 10.35], [1.67, 2.93, 3.26], [7.68, 0.71, 9.63], [7.48, 4.65, 6.46]], "O": [[1.12, 8.32, 1.8], [4.64, 4.34, 6.72], [5.13, 6.29, 5.03], [2.92, 4.51, 4.96], [6.56, 0.2, 1.81], [2.86, 2.34, 8.0], [7.2, 3.42, 4.08], [9.34, 2.37, 1.2], [0.58, 6.15, 5.7], [1.31, 8.67, 6.01], [2.85, 6.59, 0.77], [9.36, 9.58, 4.76], [3.9, 9.5, 1.51], [2.81, 8.22, 3.81], [9.55, 4.66, 4.01], [7.32, 5.97, 2.75], [7.93, 7.64, 5.89], [6.01, 2.31, 6.22], [8.78, 8.96, 8.13]], "Si": [[0.96, 1.5, 3.92], [6.12, 3.73, 7.02], [1.35, 6.7, 1.52], [6.42, 10.06, 3.35], [10.29, 1.48, 7.49], [7.67, 5.2, 8.09], [4.8, 9.56, 8.08], [4.84, 3.21, 2.24], [1.47, 7.12, 6.7], [9.19, 1.35, 10.31], [2.5, 0.96, 9.15], [2.12, 10.11, 6.46], [5.38, 4.22, 9.94], [4.27, 5.99, 1.42], [8.54, 8.2, 4.42], [7.85, 0.05, 8.08], [3.96, 5.51, 5.83], [8.74, 0.68, 5.1], [0.12, 5.95, 4.13], [6.25, 2.19, 4.58], [6.15, 7.19, 9.9], [2.6, 3.44, 9.29], [10.29, 3.7, 8.36], [1.0, 9.86, 1.18], [3.71, 9.36, 10.31], [7.52, 8.09, 7.42], [2.43, 4.41, 3.36], [6.6, 7.35, 2.28], [0.3, 5.92, 9.27], [4.05, 8.61, 2.88]]}}, "density": {"method": "The volume that VASP's r²SCAN+rVV10 gave after the learned potential's quench.", "known_error": "It was 4% from the measured density (root mean square) in 45 oxide glasses and dense films.", "g_per_cm3": 2.91}, "thermal_conductivity": {"method": "Calculated by the harmonic theory of Allen and Feldman, in r²SCAN+rVV10 without spin, by our plane-wave PAW DFT code. That relaxed the cell's atoms again at its volume, to 0.003 eV/Å, and found its force constants by perturbation theory, at 500 eV and Γ. They were interpolated to 4×4×4 wavevectors, with the long-ranged forces of the Born charges. A mode's diffusivity sums its couplings to the others by the heat flux, and we gave that sum's delta function a Gaussian's standard deviation of 1.6 meV, which is four spacings of the lower half of the modes. The modes have Bose–Einstein statistics, and the structure is frozen at every temperature. Anharmonicity, the long free paths of sound waves, any electrons' heat and a film's interfaces are left out.", "known_error": "It usually reads low, and it failed its check on films. For about 55 bulk oxide glasses at room temperature, it gave a median 0.8 of the measured value, and 0.65 to 1.1 for eight in ten. About a quarter of those were measured as diffusivities, which we multiplied by our own heat capacities. For 19 oxide and nitride films the median was 0.8 too, but that range was 0.5 to 1.6, and it predicted the changes between one laboratory's films no better than assuming none. In–Zn and In–Ga–Zn oxides read 0.45 to 0.75, and no oxide of Hf or Zr could be checked. Other temperatures are nearly unchecked, and the cold values can be much lower still, as Si₃N₄'s was at 100 K.", "cautions": ["Some of these results are doubtful; see the notes after them."], "at_300_k_w_per_m_k": 1.3, "along_x_y_and_z_at_300_k_w_per_m_k": [1.25, 1.28, 1.37], "by_temperature_w_per_m_k": {"100 K": 0.514, "150 K": 0.807, "200 K": 1.02, "250 K": 1.18, "300 K": 1.3, "400 K": 1.45, "500 K": 1.54, "600 K": 1.6}, "notes_on_the_results": {"cautions": ["In this cell, halving or doubling the Gaussian changes the value at 100 K by 14%."]}}, "dielectric_response": {"method": "Perturbation theory in r²SCAN+rVV10 by our DFT code, on a shifted 2×2×2 mesh, with the ions' part from the harmonic modes at Γ. One soft mode can dominate that part in a cell.", "known_error": "These weren't themselves checked against measurements. In 356 oxide cells both constants were a median 2% above those of a method in VASP, whose static constant erred by about 25% against measured oxides. That one was 1.6 to 1.8 times too high for five of nine films with much La or Zr, and only 0.4 to 0.6 of the four highest measured constants, those of Nb₂O₅, SrTa₂O₆, LaLuO₃ and a bismuth borate.", "electronic_dielectric_constant": 3.47, "static_dielectric_constant": 8.02, "mean_born_charges_e": {"Mg": 2.08, "N": -2.32, "O": -1.97, "Si": 3.13}}, "run_times": ["r²SCAN+rVV10 relaxation, perturbation theory with a field and Allen–Feldman sums in our DFT code (98 atoms): 346 s on 16 vCPUs (AMD EPYC)."]}